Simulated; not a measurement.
{"step": "TaBr* → Ta* + Br*", "covered_by": "Si*, 24 in the cell, or 15.7 a nm²", "face": "TaSi₂(10-12)", "about": "Part of a network of reactions for the thermal atomic layer deposition of TaSi2 on itself. The slab was cut from the crystal at rev-vdW-DF2's lattice (a = 4.800, c = 6.586 Å), and is 7.6 Å thick, with its lowest 52% of atoms held and Si outermost. In rev-vdW-DF2 it had the lowest surface energy of 24 endings of 6 low-index faces that aren't polar, each in its smallest cell, at chemical potentials midway between those of the film's equilibria with its two neighbouring solids. In rev-vdW-DF2's tests of this slab with Cl, CO and an adatom, a finer k-mesh than the energies' moved an energy of adsorption by up to 0.009 eV (0.6%), a wider cell (where the site was the same) by 0.01 eV (0.7%), and more held layers by 0.06 eV (3.8%), where the percentages are of those energies' mean size.", "method": "Plane-wave PAW DFT in our DFT code. rev-vdW-DF2 made the structures and vibrations, from starts that learned potentials proposed, and r²SCAN+rVV10, optB88-vdW and RPBE are single points on those structures. optB88-vdW is close kin to rev-vdW-DF2, so their agreement shows little. RPBE has no dispersion, so it binds large fragments too weakly, to the slab and to each other. A star marks what is adsorbed. Energies are electronic, with no zero-point energy unless they say so. PET-MAD ran with D3 dispersion. The slab is Ta27Si60, with its lowest 45 atoms held, in a cell of 1.53 nm² by 25 Å, with a dipole correction. Its k-mesh is 2×2 shifted for structures and 3×3 shifted for energies, which are extrapolated from a Gaussian smearing of 0.2 eV. Each energy had a search for lower electronic states. rev-vdW-DF2's also tested for a magnet, and the other methods have spin only where it found one. In a bond or a structure the slab's atoms are marked (s) and the layer's (l), and z is from the slab's highest atom under the layer alone. Atoms count as bonded within 1.22 times the sum of their covalent radii plus 0.1 Å, and hollows of different stacking aren't told apart. Wavenumbers are with the slab held still, so by the reduced mass the stretch of a bond to one of its atoms is too low, by up to about half where that atom is much the lighter. The layer is held still too, so the stretch of a heavy atom's bond to one of its light atoms can be several times too low. The layer serves as the surface. Its atoms stay near their places in the lowest arrangement found in which all touch the slab, and none of the slab's moves by over about 1.8 Å. Each energy is taken against that layer alone. Whatever the equation names is added to the whole layer. Whether such a layer would form, or last at a process's temperature, isn't tested here. Each reactant and product is at its lowest found, in a cell of its own with the whole layer.", "the_layer_alone_in_rev-vdW-DF2": {"copies_by_their_bonds": {"Si to 1 Si": 7, "Si to 1 Si and 1 Ta": 4, "Si to 2 Si and 1 Ta": 4, "Si to 3 Si and 1 Ta": 3, "no bond to the slab": 2, "Si to 1 Si and 2 Ta": 2, "Si to 3 Si and 2 Ta": 1, "Si to 2 Si and 2 Ta": 1}, "contacts_of_bonding_length_between_copies": {"Si–Si": 36}, "it_rebuilds_the_face": "It moves atoms of the slab by up to about 1.6 Å."}, "search": "The learned potential PET-MAD began 18 scans and 40 guesses with the bonds half made, and refined the lowest. DFT tried 2 of its lowest paths, and a lower one may exist. Moves between sites are taken to be faster than the step.", "known_errors": ["Against 15 barriers of small molecules on Ru, Rh, Ir and NiAl, derived from measurements (three are those of functionals that match molecular beams, one of them RPBE), the mean absolute error was 0.41 eV (46% of the mean size) in rev-vdW-DF2, 0.50 (55%) in r²SCAN+rVV10, 0.35 (39%) in optB88-vdW and 0.16 (18%) in RPBE. On average rev-vdW-DF2 put the 7 from the gas 0.56 eV (77%) too low, the 5 splittings on the surface 0.29 eV (31%) too low and the 3 recombinations 0.28 eV (22%) too high. In rev-vdW-DF2, 29 differences between them of over 0.2 eV (0.87 on average) were 58% off, and 86% had the right sign. So rev-vdW-DF2 missed our pass mark (0.2 eV and 25%, with differences under 50% off and 85% right in sign). RPBE met it. Trends between faces are barely tested. No measured case had a halogen, a precursor or a large ligand, or was on Mo or a silicide.", "In all 26 whole reactions that were checked against tabulated enthalpies (of metal halides, carbonyls and RuO₄), all four methods put the way from the gaseous precursor to the film too far uphill, by a mean 1.6 to 1.9 eV a molecule (47% to 57% of the mean size). Their spread doesn't show this error, and how it's shared among the steps is unknown.", "That check is of clean faces. Among spectators only two values were checked, water's binding among O on Ru and CO's barrier to burning among O on Rh (with 0.44 of a layer, against the measured 0.5), and the mean absolute error was 0.18 eV (20% of the mean size) in rev-vdW-DF2, 0.33 (37%) in r²SCAN+rVV10, 0.18 (21%) in optB88-vdW and 0.27 (30%) in RPBE. These are too few for a pass.", "A lower arrangement may exist. A fragment that is no step's reactant has seldom had such a start.", "Of 161 random states and tops on covered faces, a search twice as long from another seed found one lower by over 0.1 eV for 29 (18%), by 1.12 eV at most, and only a higher one for 25. It found one for 1 of the 2 that had none.", "In 14 random cases with no spin in the narrower cells, VASP's r²SCAN+rVV10 gave the saddles' heights over their two ends within 0.008 eV of this program's on average (1.0% of their mean size), and 0.04 eV at worst."], "outcome": "The top is a saddle that was converged on DFT's forces, with a negative curvature along its mode. DFT relaxations from its two sides gave the structures before and after it. Those could stop at 0.05 eV/Å, so either may be a shelf and no true minimum.", "top_above_the_reactants_eV": {"covered": {"rev-vdW-DF2": 0.97, "r²SCAN+rVV10": 1.01, "optB88-vdW": 0.98, "RPBE": 0.79, "range": "0.22 eV, 23% of their mean size (0.04 eV without RPBE)"}, "clean": {"rev-vdW-DF2": 1.41, "r²SCAN+rVV10": 1.53, "optB88-vdW": 1.43, "RPBE": 1.61}}, "top_above_the_products_eV": {"covered": {"rev-vdW-DF2": 0.11, "r²SCAN+rVV10": 0.11, "optB88-vdW": 0.2, "RPBE": 0.0, "range": "0.20 eV, 190% of their mean size (0.09 eV without RPBE)"}, "clean": {"rev-vdW-DF2": 0.23, "r²SCAN+rVV10": 0.28, "optB88-vdW": 0.2, "RPBE": 0.22}}, "reaction_energy_eV": {"covered": {"rev-vdW-DF2": 0.86, "r²SCAN+rVV10": 0.9, "optB88-vdW": 0.78, "RPBE": 0.79, "range": "0.12 eV, 14% of their mean size (0.12 eV without RPBE)", "signs": "agree"}, "clean": {"rev-vdW-DF2": 1.18, "r²SCAN+rVV10": 1.25, "optB88-vdW": 1.23, "RPBE": 1.39}}, "rise_of_the_top_from_the_clean_face_eV": {"rev-vdW-DF2": -1.13, "r²SCAN+rVV10": -1.24, "optB88-vdW": -1.15, "RPBE": -1.19, "range": "0.11 eV, 9% of their mean size (0.11 eV without RPBE)", "signs": "agree"}, "rates": {"about": "By transition-state theory, at kT/h over the highest in free energy of the top and the two sides, with no tunnelling, diffusion or count of equivalent paths. Where two fragments meet, a constant is per site, and is to be multiplied by both coverages. The adsorbate's atoms vibrate harmonically on a rigid slab, with imaginary modes and those under 50 cm⁻¹ raised to that, which understates the entropy of what is loosely bound. They leave out the layer's own vibrations and the entropy of its arrangements.", "°C": [200, 300, 400], "forward": {"rev-vdW-DF2_zero_point_change_to_the_top_eV": 0.0, "rev-vdW-DF2_prefactor_over_the_top_at_300_°C_per_s": "1.3e+12", "log10_rate_constant_per_s": {"rev-vdW-DF2": [1.8, 3.6, 4.9], "r²SCAN+rVV10": [1.4, 3.3, 4.6], "optB88-vdW": [1.7, 3.5, 4.8], "RPBE": [3.7, 5.2, 6.2], "range": [2.3, 1.9, 1.6], "range_without_RPBE": [0.4, 0.3, 0.3]}}, "backward": {"rev-vdW-DF2_zero_point_change_to_the_top_eV": 0.0, "rev-vdW-DF2_prefactor_over_the_top_at_300_°C_per_s": "1.6e+12", "log10_rate_constant_per_s": {"rev-vdW-DF2": [11.1, 11.3, 11.4], "r²SCAN+rVV10": [11.1, 11.3, 11.4], "optB88-vdW": [10.1, 10.5, 10.7], "RPBE": [12.3, 12.3, 12.3], "range": [2.2, 1.8, 1.6], "range_without_RPBE": [1.0, 0.8, 0.7]}}}, "in_rev-vdW-DF2": {"apart": {"TaBr*": "Ta to 7 Si and 1 Ta", "Ta*": "Ta to 7 Si and 1 Ta", "Br*": "Br to 1 Si"}, "along_the_path": {"before": {"eV_against_the_top_on_the_structures_mesh": -0.28, "parting_Ta1–Br2_Å": 2.7, "bonded": "Ta to 7 Si and 1 Ta; Br to 1 Si"}, "top": {"eV_against_the_top_on_the_structures_mesh": 0.0, "parting_Ta1–Br2_Å": 3.68, "bonded": "Ta to 7 Si and 1 Ta; Br to 1 Si"}, "after": {"eV_against_the_top_on_the_structures_mesh": -0.26, "parting_Ta1–Br2_Å": 4.44, "bonded": "Ta to 7 Si and 1 Ta; Br to 1 Si"}}, "at_the_top": {"bonds_to_the_slab_Å": {"Ta1–Si(l)": [2.47, 2.54, 2.57, 2.57, 2.6], "Ta1–Si(s)": [2.58, 2.68], "Ta1–Ta(s)": [3.06], "Br2–Si(l)": [2.29]}, "bader_charge_e": 0.19, "bader_charges_e": {"Ta1": 0.79, "Br2": -0.6}, "work_function_eV": {"the_layer_alone": 4.64, "with_it": 4.73}, "wavenumbers_cm-1": "23i 33 137 152 182 188", "structure_Å": "Ta1 0.00 0.00 1.14; Br2 0.42 -1.78 4.33; Ta(s) -0.69 -0.99 -1.68; Si(s) 0.28 1.51 -0.94; Si(s) 1.62 -1.37 -0.50; Si(l) -1.28 -2.20 0.82; Si(l) 0.97 -2.16 2.15; Si(l) -2.23 0.52 0.05; Si(l) 2.36 0.96 0.62; Si(l) -0.86 2.30 1.38"}}, "doubts": ["Some of these results are doubtful; see the notes after them."], "notes_on_the_results": {"doubts": ["Ta* moves an atom of the slab or the layer by 1.49 Å, so it doesn't simply lie on the face as that was cut.", "In rev-vdW-DF2 1 of 4 starts of Ta* didn't stay as they were. The lowest of those moved an atom of the surface by 1.8 Å, 0.09 eV above the given state.", "Br* moves an atom of the slab or the layer by 0.78 Å, so it doesn't simply lie on the face as that was cut.", "The top moves an atom of the slab or the layer by 1.29 Å, so it doesn't simply lie on the face as that was cut.", "The layer itself may not last. In rev-vdW-DF2 a structure of it in which a copy rose out of contact with the slab lay 0.34 eV lower, and was set aside."]}, "run_times": ["a search for a fragment's layers with the learned potential PET-MAD (120 atoms): 3,167 s on 16 vCPUs (AMD EPYC).", "anneals by molecular dynamics, and relaxations with a learned potential, and not DFT (111 atoms): 125 s on one shared H100.", "relaxations with a learned potential, and not DFT (111 atoms): 2 s on one shared H100.", "rev-vdW-DF2 relaxation of a slab in our DFT code, 5 runs (111 atoms): 98 to 243 s each on 16 vCPUs (AMD EPYC).", "rev-vdW-DF2 single point on a slab in our DFT code, with a search for lower electronic states, 6 runs (111 to 113 atoms): 47 to 1,340 s each on 16 vCPUs (AMD EPYC, Intel Xeon).", "a search for a fragment's poses with the learned potential PET-MAD (113 atoms): 388 s on 16 vCPUs (Intel Xeon).", "a search for a step's saddles with the learned potential PET-MAD (113 atoms): 841 s on 16 vCPUs (Intel Xeon).", "rev-vdW-DF2 search for a saddle and its ends in our DFT code, with the learned potential PET-MAD choosing the steps (113 atoms): 3,561 s on 16 vCPUs (Intel Xeon).", "r²SCAN+rVV10 single point on a slab in our DFT code, with a search for lower electronic states, 3 runs (111 to 113 atoms): 188 to 300 s each on 16 vCPUs (AMD EPYC).", "optB88-vdW single point on a slab in our DFT code, with a search for lower electronic states, 3 runs (111 to 113 atoms): 77 to 150 s each on 16 vCPUs (AMD EPYC, Intel Xeon).", "RPBE single point on a slab in our DFT code, with a search for lower electronic states, 3 runs (111 to 113 atoms): 46 to 132 s each on 16 vCPUs (AMD EPYC, Intel Xeon).", "rev-vdW-DF2 force constants of an adsorbate by finite differences in our DFT code (113 atoms): 360 s on 16 vCPUs (Intel Xeon)."]}